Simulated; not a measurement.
{"formula": "SrBi2O6", "space_group": "P-31m", "property": "barrier to an ion's migration", "of": {"ion": "Sr", "charge": 2, "mechanism": "interstitial", "path": "the easiest that leads in all three directions"}, "method": {"name": "r²SCAN in a supercell, on paths from nudged elastic bands in the learned potential PET-MAD", "program": "The DFT code, with UPET 0.3.1 and ASE 3.30 for the paths", "known_error": "For insulators' own interstitials we have compared only four barriers with measurements, and plain r²SCAN was 0.2 to 0.4 eV too low for F in three fluorites, and 0.06 for Ag in AgBr; the highest of those barriers is about 1.0 eV."}, "notes": ["The barrier is the least energy, above the lowest form of one isolated interstitial, at which the hops that were found join into one network in three directions. The energy to make the interstitial, its binding to other defects, and zero-point motion are left out.", "The supercell has 54 atoms and repeats every 9.6 Å, with the crystal's lattice held. The interstitial is made by adding Sr²⁺, against a uniform background charge, so no polaron goes with it.", "The potential's own figures and the hops' lengths come from structures that the learned potential PET-MAD relaxed and DFT didn't. The potential was trained on r²SCAN, and has no notion of charge.", "The limiting hop is that of DFT's path, and needn't be the one that sets the potential's own barrier.", "The search follows a limited number of forms and hops, and can miss a lower path.", "Fixed settings of the search for hops, unless a run says otherwise: BFGS relaxes the defect's forms to 0.015 eV/Å or for 150 steps, whichever comes first. Each hop is first relaxed halfway along, in up to 5 of the roomiest ways past the atoms in between. Only hops that may bear on a barrier, and a few more, get a band, by one of those ways. Another way gets one only if its middle lies below that band's top, so a lower way can be missed. A band starts with 5 to 9 images between its ends, and has springs of 1 eV/Å² and the improved tangent. FIRE moves it to 0.3 eV/Å or for 25 steps, and then, with its top image climbing and looser limits for the others, to 0.04 eV/Å or for 80 steps. A band that passes a resting place is split there. A top image that hasn't settled is then moved on its own, by BFGS. A hop is given up if its ends relax to other places, if over 0.12 eV/Å is left on its top image, or if an atom jumps over 2.2 Å between images. In a larger cell BFGS relaxes each form and saddle to 0.01 eV/Å or for 110 steps, with a saddle kept from moving along its unstable mode, or along its band if none is found. It counts as lost there if its fastest atom's distance to one of its 4 nearest neighbours changes by over 0.3 Å. Any band still running 120 minutes into the search is stopped, and so is any relaxation at 180 minutes.", "Fixed settings of the denser bands in PET-MAD: up to 12 hops that still have no saddle, and may decide the easiest path or the barrier that was asked for, get such bands from two starts, and keep the lower. Those have 7 to 35 images between their ends, whatever number the run has set, and springs of 5 eV/Å². FIRE moves them whole for up to 250 steps, and only then do their top images climb, by BFGS. They are given up 220 minutes into the search, and in this potential the search's other two limits on time are 180 minutes longer than usual.", "Fixed settings of DFT's correction of a hop: it takes up to 10 quasi-Newton steps, which start from the potential's force constants and move no atom over 0.2 Å. They end once the next is predicted to change the energy by under 0.02 eV, or 0.06 after the last that is allowed, and that change is added. A saddle whose first forces reach 0.15 eV/Å (rms) is also tested by a step off it, if any step is left.", "The values leave out spin–orbit coupling.", "The remaining notes are on the crystal's structure and ground state.", "The gap in r²SCAN is typically 20 to 30% too narrow, by our tests."], "caution": "Some of these results are doubtful; see the notes after them.", "values": {"barrier_in_all_three_directions_eV": 2.67, "hops_calculated_in_DFT": [{"between": "two like interstitial sites", "atoms_move_by_Å": [6.26, 3.21], "saddle_above_the_lowest_form_eV": 2.67}, {"between": "two like interstitial sites", "length_Å": 6.26, "saddle_above_the_lowest_form_eV": 2.67}, {"between": "two like interstitial sites", "length_Å": 5.37, "direction": "along c", "saddle_above_the_lowest_form_eV": 2.68}, {"between": "two like interstitial sites", "atoms_move_by_Å": [6.26, 3.22], "saddle_above_the_lowest_form_eV": 2.89}], "neighbours_of_the_moving_ion": {"at_the_limiting_saddle": "4 O at 2.27 to 2.65 Å, 2 more O at 2.72 to 2.75 Å and 3 Bi at 3.17 to 3.63 Å", "nearest_other_atom_there": "Sr at 2.86 Å", "nearest_O_there_had_they_not_moved": "1.66 to 2.98 Å"}, "by_the_learned_potential_alone": {"barrier_in_all_three_directions_without_size_correction_eV": 2.74, "energies_along_the_limiting_hop_without_size_correction_eV": [0.0, 0.97, 1.98, 2.75, 2.14, 1.9, 2.14, 2.75, 2.03, 1.08, 0.0], "limiting_hop_bows_by_Å": 2.8}}, "structure": {"cell": {"a": 5.571, "c": 5.369}, "sites": [["Sr", "1a", 0, 0, 0], ["Bi", "2d", "1/3", "2/3", 0.5], ["O", "6k", 0.3706, 0, 0.2831]], "relaxed_in": "r²SCAN", "starting_structure": "a measured one from the Crystallography Open Database"}, "ground_state": {"method": "r²SCAN", "program": "dft", "energy_above_hull_meV_per_atom": 21, "magnetic_order": "none"}, "notes_on_the_results": {"notes": ["As the potential relaxes it in this supercell, without DFT, the interstitial is at (0.33, 0.67, 0.00), with 6 O at 2.42 Å and 2 Bi at 3.13 Å.", "The search tries no hop longer than 6.3 Å, and the 2.67 eV hop is nearly that long, so it may have missed a lower path. As the potential relaxes it, the path of the 2.67 eV hop bows 2.8 Å, so there may be other ways between its ends, which weren't followed.", "The barrier isn't corrected for the strain between the defect and its periodic copies, which is often worth 0.1 eV. The potential's correction, from a cell of 324 atoms (16.7 Å), wasn't applied, since not every form and saddle could be followed into that cell. By a sum over point charges, the charge's interaction with its copies makes the barrier too high by about 0.4 eV divided by the static permittivity, which wasn't calculated.", "In the potential, and before any correction for the cell's size, the limiting hop has a resting place on the way, 0.85 eV below the saddle.", "On the potential's interstitial and saddle, r²SCAN found forces of 0.14 eV/Å (rms). Relaxing them in r²SCAN moved atoms by up to 0.09 Å. That took 1 step for the interstitial and 1 step for the saddle.", "Of 7 candidate hops, the potential has a finished band for each. With no correction for the cell's size, it has the limiting hop's top at 2.75 eV. The lowest hops that this calculation left to the potential are one in which 2 atoms move together, by 3.21 and 3.21 Å, with its top at 1.24 eV; one of 3.21 Å along ⟨1 −1 0⟩, at 1.31 eV.", "The easiest path, which crosses the crystal in the ab plane, takes 1.04 eV with a size correction, by a calculation that rests partly on structures which only the potential relaxed.", "The saddle that limits the potential's easiest path in the larger cell lies there at 1.04 eV, against 1.24 eV in the supercell, so the cell's size may matter more than usual.", "In the supercell the potential has 1.24 eV for the saddle that limits its own easiest path, and on the same structures, with no atom moved, a second potential, PET-OMat, has 1.43 eV.", "The remaining notes are on the crystal's structure and ground state.", "Learned potentials relaxed some other structures of this formula and put them higher, and DFT didn't calculate them, so one may still be lower."]}, "run_times": {"this_property": ["The learned potential PET-MAD, relaxations and nudged elastic bands for an interstitial's hops, then single points of the smaller cell in PET-OMat (55 atoms, at least 7 paths, minima and saddles relaxed again with 325 atoms): 39 min on 16 vCPUs (Intel Xeon).", "The learned potential PET-MAD, finite-difference Hessian to precondition DFT's steps, 5 runs (55 atoms): 33 to 40 s each on 4 vCPUs (AMD EPYC), summing to 3.0 min.", "r²SCAN single point, 3 runs (55 atoms, 1 k-point, charged cell): 17 to 18 s each on 4 vCPUs (AMD EPYC), summing to 53 s.", "r²SCAN single point, 7 runs (55 atoms, 1 k-point, charged cell): 16 to 19 s each on 4 vCPUs (AMD EPYC), summing to 2.0 min.", "Together these used 11 vCPU-hours."]}}